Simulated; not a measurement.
{"formula": "Ca4Ta2O9", "space_group": "P2_1/c", "property": "Bader charges", "method": {"name": "r²SCAN, with Bader's analysis of the density", "program": "our DFT code", "known_error": "In our tests on over 100 crystals, our DFT code's and VASP's mean charges of an element differed by 0.01 e in the median, and by about 0.3 e at most, in perchlorates, where our DFT code's match a calculation with all the electrons."}, "notes": ["A Bader charge is not an oxidation state: in a salt it's usually smaller, and in an alloy it also counts how the atoms share the space.", "Our own script averages the atoms' charges, and gives any maximum of the density on a bond between two like atoms of a non-metal or metalloid to those atoms.", "The values leave out spin–orbit coupling.", "The remaining notes are on the crystal's structure and ground state.", "In a wide-gap oxide of Ti, V, Nb, Ta, Mo or W, the gap in r²SCAN is typically 0 to 15% below the measured edge of absorption, by our tests."], "values": {"mean_charges_e": {"Ca": 1.6, "Ta": 2.98, "O": -1.37}, "mean_basin_volumes_Å3": {"Ca": 11.6, "Ta": 9.1, "O": 14.1}}, "structure": {"cell": {"a": 9.807, "b": 5.519, "c": 17.046, "beta": 124.04}, "sites": [["Ca", "2a", 0, 0, 0], ["Ca", "2d", 0.5, 0, 0.5], ["Ca", "4e", 0.0463, 0.0196, 0.395], ["Ca", "4e", 0.2855, 0.5033, 0.7709], ["Ca", "4e", 0.3773, 0.0183, 0.0715], ["Ta", "4e", 0.174, 0.5079, 0.3358], ["Ta", "4e", 0.3322, 0.5105, 0.1641], ["O", "4e", 0.0458, 0.699, 0.7498], ["O", "4e", 0.1226, 0.6154, 0.4238], ["O", "4e", 0.172, 0.1702, 0.5533], ["O", "4e", 0.1979, 0.7039, 0.6293], ["O", "4e", 0.2236, 0.0923, 0.735], ["O", "4e", 0.2638, 0.2103, 0.4038], ["O", "4e", 0.378, 0.6783, 0.3987], ["O", "4e", 0.4434, 0.6183, 0.1069], ["O", "4e", 0.48, 0.2089, 0.2176]], "relaxed_in": "r²SCAN", "starting_structure": "a calculated one from the Materials Project"}, "ground_state": {"method": "r²SCAN", "program": "our DFT code", "energy_above_hull_meV_per_atom": 0, "magnetic_order": "none"}, "run_times": {"this_property": ["Our DFT code, r²SCAN single point with Bader charges (60 atoms, 60 k-points): 72 s on 16 vCPUs (AMD EPYC)."]}}